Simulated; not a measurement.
{"formula": "Cu3Ta7O19", "space_group": "P6_3/m", "property": "Seebeck coefficient against doping and temperature", "of": {"carriers": "electrons"}, "method": {"name": "Boltzmann equation at a constant relaxation time, on r²SCAN's bands with spin–orbit coupling", "program": "The DFT code and BoltzTraP2 26.3.1", "known_error": "In our only tests with gaps over 1 eV in r²SCAN, on three oxides and TiCoSb, whose gaps reach 2.2 eV, it fell short of all 14 measured coefficients, typically by a third. Our checks add no k-points between the lines that a note describes, so a value can occasionally be off by several times what they show, above all where many bands cross near an edge, as in a supercell."}, "notes": ["Each mass is that of one parabolic band with as many electrons and the same conductivity or Seebeck coefficient. Those are of the electrons alone, and count the undoped crystal's own among them.", "The values without an axis are for grains of all orientations side by side.", "While one sign of carrier conducts, the coefficient depends on how the relaxation time changes with energy, and not on its length. The second set of values has scattering in proportion to the density of states, which in doped crystals missed measurements by more, nearly always falling short, and sometimes had the wrong sign.", "The highest power factor is sought among the dopings of 10¹⁷ to 10²¹ per cm³ that give the coefficient the carriers' own sign, and leave the Fermi level within 0.5 eV of the gap.", "Doping only moves the Fermi level in the static crystal's bands, which is crude at 10²¹ per cm³. Phonon drag and polarons are left out, and whether the crystal can be so doped or so heated isn't calculated.", "The remaining notes are on the crystal's structure and ground state.", "r²SCAN binds monovalent Cu in oxides too weakly against divalent Cu and the metal, by about 0.1 eV for each Cu atom in our test against measurement. So it makes Cu₂O unstable against CuO and Cu, though the real one is stable.", "r²SCAN puts Cu's and Ag's filled d levels too high, so such a compound's gap is typically 0.8 to 1.5 eV too narrow, and can close."], "values": {"net_doping_per_cm3": [1e+18, 1e+19, 1e+20, 1e+21], "seebeck_coefficient_microvolt_per_K": {"300 K": [-570, -372, -184, -32], "600 K": [-646, -448, -251, -69], "900 K": [-679, -486, -288, -97]}, "seebeck_coefficient_with_scattering_by_density_of_states_microvolt_per_K": {"300 K": [-520, -324, -139, -22], "600 K": [-602, -404, -210, -44], "900 K": [-644, -448, -251, -65]}, "seebeck_coefficient_by_axis_microvolt_per_K": {"a": {"300 K": [-565, -368, -178, -25], "600 K": [-636, -438, -242, -59], "900 K": [-664, -476, -278, -89]}, "c": {"300 K": [-573, -376, -188, null], "600 K": [-653, -454, -258, null], "900 K": [-689, -492, -294, null]}}, "conductivity_over_relaxation_time_1e18_per_ohm_m_s": {"300 K": [0.035, 0.35, 3.4, 24], "600 K": [0.03, 0.29, 2.9, 21], "900 K": [0.024, 0.24, 2.3, 17]}, "conductivity_over_relaxation_time_by_axis_1e18_per_ohm_m_s": {"a": {"300 K": [0.024, 0.24, 2.3, 14], "600 K": [0.019, 0.19, 1.8, 12], "900 K": [0.015, 0.15, 1.4, 10]}, "c": {"300 K": [0.058, 0.57, 5.6, null], "600 K": [0.05, 0.5, 4.9, null], "900 K": [0.043, 0.42, 4.1, null]}}, "undoped_seebeck_coefficient_microvolt_per_K": {"600 K": -914, "900 K": -619}, "undoped_seebeck_coefficient_with_scattering_by_density_of_states_microvolt_per_K": {"600 K": -1127, "900 K": -750}, "undoped_seebeck_coefficient_by_axis_microvolt_per_K": {"a": {"600 K": -603, "900 K": -374}, "c": {"600 K": -1221, "900 K": -850}}, "undoped_conductivity_over_relaxation_time_1e18_per_ohm_m_s": {"600 K": 2.6e-05, "900 K": 0.0033}, "undoped_conductivity_over_relaxation_time_by_axis_1e18_per_ohm_m_s": {"a": {"600 K": 2e-05, "900 K": 0.0024}, "c": {"600 K": 4e-05, "900 K": 0.0051}}, "undoped_carriers_of_each_sign_per_cm3": {"600 K": 770000000000000.0, "900 K": 1.2e+17}, "fermi_level_above_the_conduction_band_bottom_eV": {"300 K": [-0.11, -0.05, 0.02, 0.17], "600 K": [-0.27, -0.15, -0.03, 0.16], "900 K": [-0.46, -0.28, -0.1, 0.14]}, "conductivity_mass_in_electron_masses": {"300 K": [0.8, 0.8, 0.82, 1.2], "600 K": [0.95, 0.96, 0.99, 1.4], "900 K": [1.2, 1.2, 1.2, 1.6]}, "seebeck_mass_in_electron_masses": {"300 K": [1.8, 1.8, 1.8, 1.1], "600 K": [1.6, 1.6, 1.6, 1.2], "900 K": [1.5, 1.5, 1.4, 1.2]}, "highest_power_factor_over_relaxation_time_1e10_W_per_m_K2_s": {"300 K": 12, "600 K": 21, "900 K": 25}, "doping_at_that_power_factor_per_cm3": {"300 K": 2e+20, "600 K": 2e+20, "900 K": 3e+20}, "seebeck_coefficient_at_that_power_factor_microvolt_per_K": {"300 K": -153, "600 K": -178, "900 K": -187}, "gap_of_these_bands_eV": 1.36}, "structure": {"cell": {"a": 6.229, "c": 20.213}, "sites": [["Cu", "6g", 0.5, 0, 0], ["Ta", "2b", 0, 0, 0], ["Ta", "12i", 0.0295, 0.3354, 0.1566], ["O", "4e", 0, 0, 0.1623], ["O", "4f", "1/3", "2/3", 0.1376], ["O", "6h", 0.0749, 0.362, 0.25], ["O", "12i", 0.029, 0.2773, 0.0563], ["O", "12i", 0.0855, 0.4196, 0.6543]], "relaxed_in": "r²SCAN", "starting_structure": "a calculated one from the Materials Project"}, "ground_state": {"method": "r²SCAN", "program": "dft", "energy_above_hull_meV_per_atom": 20, "magnetic_order": "none"}, "notes_on_the_results": {"notes": ["The bands have a gap of 1.36 eV, against a gap of 1.40 eV without spin–orbit coupling.", "The sums count the calculated bands' states within 1.2 eV of the band edges, with BoltzTraP2's limit on the Fermi function's argument (fd._FD_XMAX) set to 60. For the second set, our script finds the mean squared velocity at each energy in bins of 0.005 meV, on up to eight randomly shifted k-meshes.", "BoltzTraP2 interpolated the bands from 414 k-points that symmetry leaves distinct, and misses further points near the edges by about 1 meV. The crystal's lattice planes lie up to 20.2 Å apart, so each k-point near a band edge was put on a line of 16 across the zone, at right angles to those planes. As a check, the sums were repeated with lines of half as many, and with a Fourier series that is smoother from one line to the next, each time with other random shifts. That changes the given tables of Seebeck coefficients and conductivities by 5% or less, with a coefficient's size taken as at least 86 μV/K and at most 500. Any that it changes by over 5%, or doesn't give, is null, as is an axis's coefficient wherever its conductivity is. So is any mass or power factor that rests on one, or itself changes by over 10%, or whose best doping isn't settled.", "The undoped values hang on the gap, and the coefficient above all on the assumption that electrons and holes have the same relaxation time. At 600 K they hold only for a perfect crystal, since a real one's defects can outnumber so few carriers. At 300 K so few carriers cross the gap that they aren't given."]}, "run_times": {"this_property": ["r²SCAN+SOC single point with band energies, 4 runs (58 atoms, 32 k-points): from 77 s (bands at 16 k-points) to 2.9 min (bands at 52 k-points) on 16 vCPUs (AMD EPYC), summing to 9.0 min.", "r²SCAN+SOC single point with band energies, 4 runs (58 atoms, 32 k-points): from 3.1 min (bands at 77 k-points) to 11 min (bands at 76 k-points) on 16 vCPUs (Intel Xeon), summing to 24 min.", "BoltzTraP2, band interpolation and Boltzmann transport, 3 runs (58 atoms, 32 bands): from 19 s (230 irreducible k-points) to 44 s (414 irreducible k-points) on 4 vCPUs (Intel Xeon), summing to 94 s.", "Together these used 8.8 vCPU-hours."]}}